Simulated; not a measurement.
{"material": "GaN with Ca on 8.33% of the cation sites and Hf on 8.33% of the cation sites, stress-free", "series": ["Wurtzites with 4 Ca on cation sites and 4 Hf on cation sites, in a cell of 48 formula units, stress-free: the host changes", "GaN with 4 X on cation sites and 4 Hf on cation sites, in a cell of 48 formula units, stress-free: the element X changes", "GaN with 4 Ca on cation sites and 4 X on cation sites, in a cell of 48 formula units, stress-free: the element X changes", "GaN with n Ca on cation sites and n Hf on cation sites, in a cell of 48 formula units, stress-free: the number n changes"], "method": "Plane-wave PAW DFT in our DFT code, with static nuclei, in a neutral periodic cell of 48 formula units, Ga40Ca4Hf4N48. Structures were searched with the learned potential PET-MAD, which also proposed the steps, and relaxed on r²SCAN+rVV10's forces at the k-point (¼, ¼, ¼). Values in r²SCAN, PBEsol and LDA are each relaxed again in that functional, on its own lattice, and HSE06's are single points on the r²SCAN+rVV10 structures. Energies, gaps and charges are taken on four k-points that include Γ, after a search for lower electronic states, which also tries spin in the main method, and in the others if the gap is narrow. A gap is between the last filled and the first empty level there, a defect's included. The smooth cutoff is centred at 570 eV, or 510 eV in HSE06. The cell's size and c/a are free, and it keeps its hexagonal or cubic shape. The cations are in one fixed quasi-random arrangement. Coordinations are Hoppe's effective ones, with their weighted bond lengths. The layered structure is the wurtzite's own cell, relaxed with each column's mean buckling held at zero, so it needn't be a minimum. Rock salt and zinc blende have a quasi-random arrangement of their own. Two cells' levels are lined up by the mean electrostatic potential at their N atoms. There is no vibrational, surface or interface energy.", "known_errors": ["The checks against measurements give mean differences, for r²SCAN+rVV10 unless another method is named. Our marks were set beforehand. A value's is in brackets, and changes between compositions or stresses have to be within 50% of their size, with 80% going the right way.", "The lattice constant a, against AlScN and GaScN films: 0.8% off on 13 values (mark 1%); the changes are 31% off; 9 of 9 go the right way. This met our marks.", "The ratio c/a, against AlScN, AlBN, GaScN and ZnMgO films: 0.9% off on 20 values (mark 1.5%); the changes are 33% off; 12 of 12 go the right way. This met our marks.", "The HSE06 gap, against AlScN, AlBN, AlYN and ZnMgO films: 12% off on 13 values (mark 10%); the changes are 39% off; 7 of 8 go the right way. This missed our marks.", "The dopant's share past which rock salt is lower than wurtzite, against where it first appears in films: 33% off on 4 values (mark 25%). This missed our marks. It's 49% against 35 to 40% in AlScN, 37% against 58% in ZnMgO, and 19% against 30% in AlCrN.", "Other dopants weren't checked, nor the effects of vacancies or strain.", "VASP's r²SCAN+rVV10 differs by 1% on 7 energies (of 339 meV per formula unit on average).", "In undoped crystals, on 33 energies (of 350 meV per formula unit on average), the differences from the RPA are 3% for r²SCAN+rVV10, 5% for r²SCAN, 9% for PBEsol, 6% for LDA and 4% for HSE06.", "A doped cell's stress-free phases are searched twice, the second time harder. So a lower form may remain.", "Another quasi-random arrangement of the dopants changed 36 energies between phases by 5% on average, and 27 meV per formula unit at most."], "doubts": ["Some of these results are doubtful; see the notes after them."], "energy_over_the_wurtzite_phase_meV_per_formula_unit": {"layered hexagonal (held flat)": {"r²SCAN+rVV10": 341.1, "r²SCAN": 349.7, "PBEsol": 318.0, "LDA": 327.0, "HSE06": 347.0, "methods_agree_on_the_sign": "yes"}, "rock salt": {"r²SCAN+rVV10": 597.8, "PBEsol": 564.7, "LDA": 571.5, "HSE06": 663.3, "methods_agree_on_the_sign": "yes among these, but there is no value in r²SCAN"}, "zinc blende": {"r²SCAN+rVV10": 30.4, "r²SCAN": 30.3, "PBEsol": 26.6, "LDA": 26.1, "HSE06": 35.4, "methods_agree_on_the_sign": "yes"}}, "lowest_of_these": {"r²SCAN+rVV10": "wurtzite", "r²SCAN": "wurtzite", "PBEsol": "wurtzite", "LDA": "wurtzite", "HSE06": "wurtzite"}, "changes": {"from": "GaN, stress-free", "the layered hexagonal (held flat) phase's energy over the wurtzite phase's, in meV per formula unit": {"r²SCAN+rVV10": -149.1, "r²SCAN": -145.7, "PBEsol": -150.1, "LDA": -160.0, "HSE06": -142.7, "methods_agree_on_the_sign": "yes"}, "the rock salt phase's energy over the wurtzite phase's, in meV per formula unit": {"r²SCAN+rVV10": -293.5, "PBEsol": -295.8, "LDA": -309.1, "HSE06": -291.8, "methods_agree_on_the_sign": "yes among these, but there is no value in r²SCAN"}, "the zinc blende phase's energy over the wurtzite phase's, in meV per formula unit": {"r²SCAN+rVV10": 16.7, "r²SCAN": 16.3, "PBEsol": 15.0, "LDA": 15.3, "HSE06": 16.5, "methods_agree_on_the_sign": "yes"}, "the wurtzite phase's gap, in eV": {"r²SCAN+rVV10": -0.31, "r²SCAN": -0.3, "PBEsol": -0.28, "LDA": -0.32, "HSE06": -0.32, "methods_agree_on_the_sign": "yes"}, "the wurtzite phase's last filled and first empty levels, in eV": {"HSE06": [-0.03, -0.35]}}, "phases": {"wurtzite": {"search": "PET-MAD relaxed 51 starts, of which 51 kept this phase, and r²SCAN+rVV10 refined 2.", "r²SCAN+rVV10": {"a_A": 3.262, "c_A": 5.223, "c_over_a": 1.601, "mean_u": 0.3818, "least_and_most_buckling_of_a_column_A": [0.33, 0.71], "volume_per_cation_site_A3": 24.07, "by_element": {"Ga": {"coordination": 3.9, "bond_A": 1.953, "bader_charge_e": 1.65}, "Ca": {"coordination": 4.0, "bond_A": 2.264, "bader_charge_e": 1.46}, "Hf": {"coordination": 4.1, "bond_A": 2.057, "bader_charge_e": 2.35}, "N": {"coordination": 3.8, "bond_A": 1.968, "bader_charge_e": -1.69}}}, "r²SCAN": {"a_A": 3.27, "c_A": 5.236}, "PBEsol": {"a_A": 3.266, "c_A": 5.23}, "LDA": {"a_A": 3.235, "c_A": 5.183}, "gap_eV": {"r²SCAN+rVV10": 2.06, "r²SCAN": 2.06, "PBEsol": 1.61, "LDA": 1.81, "HSE06": 2.94}}, "layered hexagonal (held flat)": {"r²SCAN+rVV10": {"a_A": 3.4, "c_A": 4.665, "c_over_a": 1.372, "mean_u": 0.5, "least_and_most_buckling_of_a_column_A": [0.0, 0.0], "volume_per_cation_site_A3": 23.35, "by_element": {"Ga": {"coordination": 3.7, "bond_A": 1.968, "bader_charge_e": 1.68}, "Ca": {"coordination": 4.7, "bond_A": 2.263, "bader_charge_e": 1.42}, "Hf": {"coordination": 4.6, "bond_A": 2.095, "bader_charge_e": 2.38}, "N": {"coordination": 3.7, "bond_A": 1.99, "bader_charge_e": -1.71}}}, "r²SCAN": {"a_A": 3.402, "c_A": 4.702}, "PBEsol": {"a_A": 3.406, "c_A": 4.666}, "LDA": {"a_A": 3.376, "c_A": 4.618}, "gap_eV": {"r²SCAN+rVV10": 1.62, "r²SCAN": 1.6, "PBEsol": 1.19, "LDA": 1.41, "HSE06": 2.4}, "last_filled_and_first_empty_levels'_shifts_from_the_wurtzite_phase_eV": {"HSE06": [0.49, -0.05]}}, "rock salt": {"search": "PET-MAD relaxed 51 starts, of which 51 kept this phase, and r²SCAN+rVV10 refined 2.", "r²SCAN+rVV10": {"a_A": 4.314, "volume_per_cation_site_A3": 20.07, "by_element": {"Ga": {"coordination": 5.6, "bond_A": 2.114, "bader_charge_e": 1.71}, "Hf": {"coordination": 5.9, "bond_A": 2.174, "bader_charge_e": 2.44}, "Ca": {"coordination": 5.9, "bond_A": 2.322, "bader_charge_e": 1.44}, "N": {"coordination": 5.6, "bond_A": 2.13, "bader_charge_e": -1.75}}}, "PBEsol": {"a_A": 4.321}, "LDA": {"a_A": 4.281}, "gap_eV": {"r²SCAN+rVV10": 1.96, "PBEsol": 1.45, "LDA": 1.47, "HSE06": 2.67}, "last_filled_and_first_empty_levels'_shifts_from_the_wurtzite_phase_eV": {"HSE06": [0.13, -0.15]}}, "zinc blende": {"search": "PET-MAD relaxed 51 starts, of which 51 kept this phase, and r²SCAN+rVV10 refined 2.", "r²SCAN+rVV10": {"a_A": 4.586, "volume_per_cation_site_A3": 24.1, "by_element": {"Ga": {"coordination": 4.0, "bond_A": 1.955, "bader_charge_e": 1.63}, "Hf": {"coordination": 4.0, "bond_A": 2.039, "bader_charge_e": 2.31}, "Ca": {"coordination": 4.0, "bond_A": 2.259, "bader_charge_e": 1.45}, "N": {"coordination": 3.8, "bond_A": 1.969, "bader_charge_e": -1.67}}}, "r²SCAN": {"a_A": 4.596}, "PBEsol": {"a_A": 4.591}, "LDA": {"a_A": 4.548}, "gap_eV": {"r²SCAN+rVV10": 1.76, "r²SCAN": 1.75, "PBEsol": 1.33, "LDA": 1.53, "HSE06": 2.63}, "last_filled_and_first_empty_levels'_shifts_from_the_wurtzite_phase_eV": {"HSE06": [0.17, -0.14]}}}, "r²SCAN+rVV10_structure_of_the_wurtzite_phase": {"cell_A": [[9.787, 0.0, 0.0], [0.0, 11.301, 0.0], [0.0, 0.0, 10.447]], "fractional_positions": {"Ga": "0.9997 0.9995 0.9993; 0.1646 0.2463 0.9964; 0.0009 0.1627 0.2503; 0.1604 0.4064 0.2514; 0.9978 0.9990 0.5021; 0.1619 0.2502 0.5021; 0.9977 0.1663 0.7491; 0.1640 0.4111 0.7480; 0.0061 0.5018 0.9952; 0.1569 0.7559 0.0032; 0.9999 0.6707 0.2564; 0.1594 0.9238 0.2522; 0.9955 0.5010 0.5078; 0.1578 0.7561 0.5024; 0.9993 0.6680 0.7481; 0.1605 0.9186 0.7530; 0.3300 0.9972 0.9991; 0.5002 0.2535 0.0021; 0.3311 0.1715 0.2460; 0.5034 0.4042 0.2535; 0.5027 0.2450 0.4978; 0.3321 0.1578 0.7523; 0.3291 0.4912 0.0132; 0.5009 0.7509 0.9996; 0.5054 0.9280 0.2559; 0.5068 0.7545 0.5040; 0.4968 0.9154 0.7492; 0.8327 0.2517 0.9930; 0.6680 0.1604 0.2542; 0.6717 0.9972 0.5057; 0.8346 0.2463 0.5034; 0.6665 0.1661 0.7447; 0.8375 0.4183 0.7528; 0.6641 0.5001 0.9951; 0.8415 0.7502 0.9952; 0.8356 0.9233 0.2555; 0.6762 0.5009 0.5084; 0.8375 0.7529 0.5059; 0.6743 0.6715 0.7486; 0.8405 0.9151 0.7494", "Ca": "0.3334 0.0085 0.4949; 0.5026 0.4051 0.7479; 0.3302 0.6686 0.7662; 0.6659 0.0035 0.9850", "Hf": "0.3277 0.6713 0.2266; 0.3293 0.4964 0.4831; 0.8381 0.4134 0.2455; 0.6712 0.6725 0.2493", "N": "0.9973 0.0032 0.1874; 0.1608 0.2477 0.1840; 0.9988 0.1652 0.4385; 0.1461 0.4132 0.4360; 0.9987 0.0048 0.6887; 0.1644 0.2456 0.6908; 0.9974 0.1664 0.9378; 0.1677 0.4137 0.9402; 0.0089 0.5059 0.1860; 0.1511 0.7600 0.1913; 0.9963 0.6626 0.4414; 0.1446 0.9102 0.4318; 0.0015 0.4991 0.6939; 0.1468 0.7607 0.6846; 0.0039 0.6636 0.9380; 0.1634 0.9175 0.9443; 0.3321 0.0021 0.1944; 0.5050 0.2443 0.1904; 0.3299 0.2010 0.4251; 0.5182 0.4148 0.4424; 0.3271 0.9943 0.7088; 0.4962 0.2187 0.6761; 0.3339 0.1671 0.9436; 0.4949 0.4215 0.9652; 0.3316 0.4863 0.2121; 0.5047 0.7630 0.1903; 0.3326 0.6768 0.4324; 0.5222 0.9088 0.4364; 0.3124 0.4904 0.6687; 0.5192 0.7556 0.6849; 0.3275 0.6617 0.9969; 0.4762 0.9020 0.9335; 0.6714 0.0005 0.2017; 0.8339 0.2425 0.1858; 0.6712 0.1647 0.4413; 0.8356 0.4141 0.4409; 0.6721 0.9978 0.6975; 0.8344 0.2531 0.6892; 0.6646 0.1968 0.9261; 0.8370 0.4215 0.9460; 0.6627 0.4985 0.1898; 0.8427 0.7559 0.1876; 0.6734 0.6645 0.4426; 0.8353 0.9155 0.4434; 0.6891 0.5109 0.6893; 0.8376 0.7513 0.6905; 0.6686 0.6675 0.9448; 0.8562 0.9051 0.9318"}}, "notes_on_the_results": {"doubts": ["In r²SCAN, the rock salt phase distorted past our own limit of 0.40 Å rms. It ended 0.43 Å rms from that lattice's sites."]}, "run_times": ["one phase's search with PET-MAD, and its r²SCAN+rVV10 relaxations in our DFT code, 6 runs (96 atoms): 76 to 331 s each on 8 vCPUs (AMD EPYC, Intel Xeon).", "one route's r²SCAN+rVV10 relaxations and elastic bands in our DFT code, with starts and steps from PET-MAD (96 atoms): 1,992 s on 8 vCPUs (Intel Xeon).", "r²SCAN+rVV10 single points in our DFT code, with a search for lower electronic states and Bader charges (96 atoms): 1,038 s on 8 vCPUs (Intel Xeon).", "the phases, bands and saddle relaxed again in r²SCAN, in our DFT code, with steps from PET-MAD (96 atoms): 607 s on 8 vCPUs (Intel Xeon).", "r²SCAN single points in our DFT code, with a search for lower electronic states (96 atoms): 726 s on 8 vCPUs (Intel Xeon).", "the phases, bands and saddle relaxed again in PBEsol, in our DFT code, with steps from PET-MAD (96 atoms): 482 s on 8 vCPUs (AMD EPYC).", "PBEsol single points in our DFT code, with a search for lower electronic states (96 atoms): 154 s on 8 vCPUs (Intel Xeon).", "the phases, bands and saddle relaxed again in LDA, in our DFT code, with steps from PET-MAD (96 atoms): 377 s on 8 vCPUs (Intel Xeon).", "LDA single points in our DFT code, with a search for lower electronic states (96 atoms): 146 s on 8 vCPUs (Intel Xeon).", "HSE06 single points in our DFT code, with a search for lower electronic states (96 atoms): 1,808 s on 16 vCPUs (AMD EPYC)."]}